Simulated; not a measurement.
{"formula": "Rh2CrAl", "space_group": "Fm-3m", "property": "plasma frequency and Fermi velocity", "method": {"name": "r²SCAN", "program": "The DFT code and BoltzTraP2 26.3.1", "known_error": "In our tests on 28 metals, its plasma frequencies missed the measured ones by 13% in the median and were mostly too high, most of all in the magnets Fe and FeSn, at 1.7 and 2.6 times the measured."}, "notes": ["BoltzTraP2 interpolated the bands from 512 irreducible k-points. The sums over the Fermi surface are at 300 K, without spin–orbit coupling, averaged over magnetic domains. The plasma frequency is Drude's, unscreened. All electrons are taken to have one mean free path λ, which isn't calculated. Correlations that make electrons heavier are left out.", "These are the figures of the magnetic order that is given, and can change much with that order.", "The remaining notes are on the crystal's structure and ground state.", "r²SCAN puts the magnetic metals Cr, Fe and Co too low in energy beside many of their compounds, so one that has been made can seem unstable, most of all where that element is among its competing phases.", "r²SCAN can give a metal moments that are too large, or that the real one lacks, and can choose the wrong order."], "caution": "The crystal's structure or ground state is in some doubt; see the notes after the results.", "structure": {"cell": {"a": 6.008}, "sites": [["Rh", "8c", 0.25, 0.25, 0.25], ["Cr", "4a", 0, 0, 0], ["Al", "4b", 0.5, 0.5, 0.5]], "relaxed_in": "r²SCAN", "starting_structure": "a calculated one from the Alexandria database"}, "values": {"plasma_frequency_eV": 2.22, "rms_fermi_velocity_1e5_m_per_s": 1.64, "resistivity_times_mean_free_path_1e-16_ohm_m2": 18.2}, "ground_state": {"method": "r²SCAN", "program": "dft", "energy_above_hull_meV_per_atom": 17, "magnetic_order": "antiferromagnetic"}, "notes_on_the_results": {"notes": ["On their own k-mesh, these sums have 0.96 states per eV and atom at the Fermi level.", "The remaining notes are on the crystal's structure and ground state.", "In its magnetic order, a distortion strains the crystal by up to 0.2%, which is averaged out in the structure that is given."]}, "run_times": {"this_property": ["r²SCAN single point with band energies, 5 runs (8 atoms, 864 k-points, spin-polarised): from 11 s (bands at 320 k-points) to 23 s (bands at 213 k-points) on 16 vCPUs, summing to 78 s.", "BoltzTraP2, band interpolation and Boltzmann transport, 3 runs (8 atoms, 14 bands): from 5 s (98 irreducible k-points) to 6 s (512 irreducible k-points) on 4 vCPUs (Intel Xeon), summing to 16 s.", "Together these used 22 vCPU-minutes."]}}